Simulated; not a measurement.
{"formula": "Nb5B6", "space_group": "Cmmm", "property": "surface energy and work function", "of": {"face": "(0 2 1)", "termination": "half a plane of Nb, with Nb at 0.35 Å, Nb at 0.72 Å and B at 1.07 Å beneath it as cut"}, "method": {"name": "r²SCAN on a slab", "program": "dft", "known_error": "In our r²SCAN tests, work functions were 0.2 eV too low on average and up to 0.7 (37 faces of 16 crystals), and five elements' mean surface energies within 21% of measurement; compounds' are untested."}, "notes": ["The surface stress is rough: in our test on one face of a metal, it went from 0.8 to 1.9 N/m with the mesh and the thickness.", "The cut leaves half of one plane on each side, and a face that ends in a whole plane can have very different values.", "The cut breaks 48.1 Nb–B (2.37 to 2.49 Å) and 34.7 Nb–Nb (2.93 to 3.30 Å) bonds per nm², for the two new faces together.", "The slab is bare and stoichiometric. A learned potential (PET-OMat) chose its cut and starting positions, from which r²SCAN relaxed it. A reconstruction may have been missed, and no other thickness was tried."], "values": {"surface_energy_J_per_m2": 4.0, "work_function_eV": 3.45, "tensile_surface_stress_averaged_over_directions_N_per_m": 3.6, "outer_atoms_move_out_from_slab_middle_A": {"Nb": -0.2}}, "structure": {"cell": {"a": 3.155, "b": 22.804, "c": 3.304}, "sites": [["Nb", "2a", 0, 0, 0], ["Nb", "4i", 0, 0.3858, 0], ["Nb", "4j", 0, 0.1943, 0.5], ["B", "4i", 0, 0.2726, 0], ["B", "4j", 0, 0.0818, 0.5], ["B", "4j", 0, 0.4604, 0.5]], "relaxed_in": "r²SCAN", "starting_structure": "a calculated one from the Materials Project", "slab": {"atoms": 88, "thickness_A": 12.7, "surface_cell": {"a": 3.16, "b": 23.74, "gamma": 90.0}}}, "ground_state": {"method": "r²SCAN", "program": "dft", "energy_above_hull_meV_per_atom": 0, "magnetic_order": "none"}, "notes_on_the_results": {"notes": ["Another cut of this face gives 4.01 J/m², as the mean of its two sides.", "Another cut of this face gives 3.8 J/m², as the mean of its two sides."]}, "run_times": {"this_property": ["The learned potential PET-OMat, first guess at the structure, which DFT may not use (11 atoms): 8 s on 4 vCPUs (AMD EPYC).", "The learned potential PET-OMat, screening and relaxations of candidate slabs, 3 runs (at most 112 atoms): from 30 s (1 face) to 3.5 min (15 faces) on 16 vCPUs, summing to 5.0 min.", "r²SCAN relaxation in a fixed cell, 5 runs (cell with vacuum): from 31 s (11 atoms, 132 k-points, 5 steps) to 20 min (88 atoms, 24 k-points, 8 steps) on 16 vCPUs (AMD EPYC), summing to 53 min.", "r²SCAN single point (11 atoms, 306 k-points, cell with vacuum): 17 s on 4 vCPUs (AMD EPYC).", "r²SCAN single point, 8 runs: from 15 s (11 atoms, 1,800 k-points) to 5.3 min (88 atoms, 54 k-points, cell with vacuum) on 16 vCPUs, summing to 16 min.", "Together these used 20 vCPU-hours.", "These runs were for 5 cuts of its faces together."]}}